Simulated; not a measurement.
{"formula": "Ti4Co3Ir", "space_group": "R-3m", "property": "Mössbauer parameters", "of": {"nucleus": "193Ir"}, "method": {"name": "r²SCAN", "program": "dft", "known_error": "These runs use the DFT code's usual PAW data, as the ground state did."}, "notes": ["The hyperfine field rests on the calculated magnetic order, leaves out its orbital and dipolar parts, which can be as large, and isn't given as a value. It has hardly been tested at this nucleus, and may be several times off.", "Spin–orbit coupling is left out, which can move the gradients at and beside Ir. In our tests it moved some heavy elements' by next to nothing, and Bi's in Bi₂Se₃ by over half.", "The gradients are those of the magnetic state, whose order, uneven filling of the orbitals or slight distortion can give a site a gradient or an asymmetry that the structure's symmetry forbids.", "The remaining notes are on the crystal's structure and ground state.", "r²SCAN can give a metal moments that are too large, or that the real one lacks, and can choose the wrong order."], "values": {"sites": {"Ir": {"isomer_shift_mm_per_s": 2.31, "quadrupole_splitting_mm_per_s": -0.47, "Vzz_1e21_V_per_m2": -3.07, "asymmetry": 0, "Vzz_axis": "along c (towards a neighbouring Ti)", "contact_hyperfine_field_T": null}}}, "structure": {"cell": {"a": 4.272, "c": 20.971}, "sites": [["Ti", "6c", 0, 0, 0.1226], ["Ti", "6c", 0, 0, 0.3726], ["Co", "3a", 0, 0, 0], ["Co", "6c", 0, 0, 0.2499], ["Ir", "3b", 0, 0, 0.5]], "relaxed_in": "r²SCAN", "starting_structure": "a calculated one from the Alexandria database"}, "ground_state": {"method": "r²SCAN", "program": "dft", "energy_above_hull_meV_per_atom": 0, "magnetic_order": "ferromagnetic"}, "notes_on_the_results": {"notes": ["The parameters are for atoms at rest. Velocities are for the γ ray of 73 keV. The splitting has the sign of eQVzz, for the ground level's tabulated quadrupole moment Q of +751 mb (Stone, IAEA, INDC(NDS)-0833, 2021).", "At Ir the calculation gives a contact hyperfine field of +94.7 T, counted as positive along the crystal's net spin moment.", "By Löwdin's projections in the DFT code, Ir's d orbitals hold 7.97 electrons, and dxy + dx²−y² − (dxz + dyz)/2 − dz² is −0.01, with z along the axis of Vzz. These counts move charge from anions to cations, so they compare only between sites with like neighbours, and to about 0.03 electron. A positive imbalance makes Vzz more positive, but uneven p orbitals, which aren't counted, often outweigh it.", "The isomer shift is against Ir metal, from the density at the nucleus by a straight line that is fitted to the measured shifts of 7 sites. So few sites make the known error itself unsure, and five of them are complex ions, which we calculated in salts of our own choice."]}, "run_times": {"this_property": ["r²SCAN single point with electric field gradients (8 atoms, 4,000 k-points, spin-polarised): 2.1 min on 16 vCPUs (Intel Xeon).", "r²SCAN single point with electric field gradients on a coarser k-mesh as a check (8 atoms, 1,728 k-points, spin-polarised): 1.7 min on 4 vCPUs (Intel Xeon).", "r²SCAN single point (8 atoms, 864 k-points, spin-polarised): 93 s on 4 vCPUs (AMD EPYC).", "Together these used 46 vCPU-minutes."]}}